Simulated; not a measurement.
{"formula": "NaAg2Cl4", "space_group": "Imma", "property": "optical response and colour of a metal", "method": {"name": "r²SCAN+rVV10", "program": "dft", "known_error": "In our tests on 21 metals, its reflectance near 633 nm missed the measured one by 4 percentage points in the median, but by 19 to 28 in copper, TiN and AuAl₂, and in an earlier test by 38 in VN."}, "notes": ["The spectrum is that of independent particles, without local fields or spin–orbit coupling. The free electrons' damping isn't calculated, but taken as 0.1 eV. The transitions between bands are smeared by 0.1 eV, and their lifetimes, which would smooth peaks and dips, are left out.", "A reflectance is a flat surface's at normal incidence, and the colour is that of its mirror reflection in daylight. They and ε are means over polarisations. The film is free-standing and has that mean ε, and the sunlight is AM1.5G. The sphere is far smaller than the wavelength, and a value for a range is a mean over photon energy. The dip is the lowest clear local minimum from 390 to 750 nm, and its place is only rough.", "r²SCAN+rVV10 puts the filled d bands of Ag too high, so any transitions from them begin too low, in a true metal by some tenths of an eV.", "The lowest plasmon is taken as the first energy at which ε₁ rises through zero with an ε₂ under 2, or under 5 if that zero is sharp. The strongest peak of energy loss can lie far higher."], "caution": "The crystal's structure or ground state is in some doubt; see the notes after the results.", "structure": {"cell": {"a": 7.884, "b": 8.525, "c": 9.034}, "sites": [["Na", "4a", 0, 0, 0], ["Ag", "4c", 0.25, 0.25, 0.25], ["Ag", "4e", 0, 0.25, 0.695], ["Cl", "8h", 0, 0.041, 0.2924], ["Cl", "8i", 0.2178, 0.25, -0.0413]], "relaxed_in": "r²SCAN+rVV10", "starting_structure": "a calculated one from the Alexandria database"}, "values": {"unscreened_plasma_energy_of_free_electrons_eV": 1.97, "least_unscreened_plasma_energy_over_polarisations_eV": 1.47, "polarisation_of_plasmon_and_onset": "along b", "lowest_plasmon_eV": 1.83, "interband_onset_eV": null, "width_of_clear_window_above_plasmon_eV": 3.14, "reflectance_percent": {"450 nm": 5, "550 nm": 5, "633 nm": 6, "650 nm": 7}, "permittivity_at_633_nm": {"ε1": 1.5, "ε2": 1.1}, "dip_in_reflectance": {"wavelength_nm": 490, "reflectance_percent": 4}, "interband_ε2": {"0.5 eV": 8.8, "0.75 eV": 6.8, "1 eV": 2.2, "1.25 eV": 2.0, "1.5 eV": 2.1, "2 eV": 1.0, "3 eV": 0.37, "5 eV": 1.0}, "colour_CIELAB": {"L*": 27, "a*": 3, "b*": -1, "C*": 3}, "sunlight_absorbed_by_an_opaque_piece_percent": 75, "daylight_through_a_10_nm_film_percent": 90, "width_of_hyperbolic_range_eV": 0.18, "absorption_of_a_small_sphere_in_water_um2_per_um3": {"400 to 700 nm": 6.5, "700 to 1350 nm": 23}, "mean_interband_ε2_from_800_to_2500_nm": 4.1}, "ground_state": {"method": "r²SCAN+rVV10", "program": "dft", "energy_above_hull_meV_per_atom": 25, "magnetic_order": "none"}, "notes_on_the_results": {"notes": ["The free electrons' plasma energy is 1.97 eV (1.5 along a, 2.7 along b and 1.5 along c). The plasmon is given for light polarised along b, where the crystal conducts best. With the transitions between bands, the lowest plasmon lies at 1.83 eV, where that polarisation's ε₁ rises through zero and ε₂, with the free electrons' part, is 0.67. By axis, the lowest plasmons are: none under 8 eV (a zero at 0.58 eV is too damped) along a, 1.83 eV along b and none under 8 eV (a zero at 1.13 eV is too damped) along c.", "Up to 8 eV, the mean ε₂ of the transitions between bands has local peaks of 2.3 at 5.9 eV and 3.0 at 7.4 eV. For light polarised along b, the ε₂ of the transitions between bands is already over 1 at 0.3 eV, the lowest energy that is looked at, so no onset is given. But it falls under 1 higher up. Counting only energies below 5 eV, it stays there longest from 1.07 eV, and that stretch ends at 4.97 eV. It stays under 1 from the plasmon up to 4.97 eV, which is a clear window of 3.14 eV.", "At 633 nm, depending on the polarisation, it reflects 10% along a, 3% along b and 3% along c, a contrast of 7 points.", "Between 0.5 and 5 eV, a small sphere of it in water absorbs with its most prominent peak at 1.32 eV, where its cross-section for each volume is 68 μm² per μm³ and ε is −3.5 + 0.79i for the polarisation that absorbs most. The sphere's plasmon needs ε₁ near −3.5 and a small ε₂.", "From 1.13 eV to 1.31 eV the crystal is hyperbolic: ε₁ is negative for one polarisation and positive for another, and in both larger in size than ε₂. The loss matters least at 1.20 eV, where ε is 3.3 + 2.4i along a, −5.4 + 0.99i along b and 0.45 + 2.5i along c. Its lower end is set by the positive ε₁, and just beyond it ε is 2.3 + 2.4i along a. Its upper end is set by the positive ε₁, and just beyond it ε is 3.8 + 3.9i along a.", "The remaining notes are on the crystal's structure and ground state.", "The crystal's relaxation moved far from the starting structure.", "By the formula's charges, there are holes on its Ag or its anions, which r²SCAN+rVV10 may spread too far. So the real crystal may have moments or a gap, as most other salts with such holes do in our calculations."]}, "run_times": {"this_property": ["r²SCAN+rVV10 single point with independent-particle optics (14 atoms, 6×6×6 k-mesh, 162 bands, k·p interpolation between the k-points): 63 s on 16 vCPUs (Intel Xeon)."]}}